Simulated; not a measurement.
{"fragment": "SiH3SiH2", "formula": "Si2H5", "face": "W(110)", "about": "Part of a network of reactions for the thermal atomic layer deposition of W on itself. The slab was cut from the crystal at rev-vdW-DF2's lattice (a = 3.172 Å), and is 6.7 Å thick, with its lowest 50% of atoms held. In rev-vdW-DF2's tests of this slab with Cl, CO and an adatom, a finer k-mesh than the energies' moved an energy of adsorption by up to 0.04 eV (2.1%), a wider cell (where the site was the same) by 0.010 eV (0.5%), and more held layers by 0.02 eV (0.8%), where the percentages are of those energies' mean size.", "method": "Plane-wave PAW DFT. rev-vdW-DF2 made the structures and vibrations, from starts that learned potentials proposed, and r²SCAN+rVV10, optB88-vdW and RPBE are single points on those structures. optB88-vdW is close kin to rev-vdW-DF2, so their agreement shows little, and RPBE has no dispersion, so it binds large fragments too weakly. A star marks what is adsorbed. Each fragment is alone in its cell on a clean face, where a film that grows is crowded and rough. Energies are electronic, with no zero-point energy unless they say so. The slab is W64, with its lowest 32 atoms held, in a cell of 1.14 nm² by 25 Å, with a dipole correction. Its k-mesh is 3×3 for structures and 3×3 for energies, which are extrapolated from a Gaussian smearing of 0.2 eV. Each energy had a search for lower electronic states. rev-vdW-DF2's also tested for a magnet, and the other methods have spin only where it found one. Free molecules and solids were relaxed in rev-vdW-DF2 too, in cells and meshes of their own, and each method has one cutoff for them and the slab. Atoms count as bonded within 1.22 times the sum of their covalent radii plus 0.1 Å, and hollows of different stacking aren't told apart. Wavenumbers are with the slab held still, so by the reduced mass the stretch of a bond to one of its atoms is too low, by up to about half where that atom is much the lighter.", "search": "The learned potential PET-MAD relaxed 40 starts, which were made by docking it at random sites. It then tried 16 changes to the lowest. Another learned potential relaxed 96 more starts. DFT relaxed 3 of the proposed structures.", "known_errors": ["Against 9 binding energies of H, O and small molecules on Ru, Rh and Ir, derived from measurements, the mean absolute error was 0.33 eV (29% of the mean size) in rev-vdW-DF2, 0.49 (43%) in r²SCAN+rVV10, 0.33 (29%) in optB88-vdW and 0.29 (25%) in RPBE. In rev-vdW-DF2, all of them were too strong. RPBE's error is mostly that of NH₃ and two alkanes, which it binds too weakly or not at all. In rev-vdW-DF2, 7 differences between them of over 0.2 eV (0.61 on average) were 25% off, and 100% had the right sign. So rev-vdW-DF2 missed our pass mark (0.2 eV and 25%, with differences under 50% off and 85% right in sign). Trends between faces are barely tested. No measured case had a halogen, a precursor or a large ligand, or was on Mo or a compound.", "A random 75 early fragments were searched again, about three times as hard and from another seed. In rev-vdW-DF2 that found a state over 0.1 eV lower (3% of a mean formation energy) in 6 of them, by at most 0.8 eV. The larger ones among them had had about 50 to 65 starts on PET-MAD, where later ones have 112."], "first_starts_that_became_something_else_on_PET-MAD": {"SiH3* + SiH2*": 6, "2 SiH2* + H*": 5, "SiH3Si* + 2 H*": 4, "SiH3* + SiH* + H*": 3, "others": 10}, "in_rev-vdW-DF2": {"bonded": "Si to 3 W (×2); H to 1 W (×3)", "bonds_to_the_slab_Å": {"Si1–W(s)": [2.54, 2.56, 2.56], "H3–W(s)": [1.85], "Si4–W(s)": [2.5, 2.56, 2.58], "H6–W(s)": [1.84], "H7–W(s)": [1.82]}, "own_bonds_Å": {"Si1–H2": 1.5, "Si1–H3": 1.71, "Si1–Si4": 2.87, "Si4–H5": 1.49, "Si4–H6": 1.76, "Si4–H7": 1.79}, "bader_charge_e": -0.89, "bader_charges_e": {"Si1": 0.81, "H2": -0.61, "H3": -0.55, "Si4": 1.07, "H5": -0.61, "H6": -0.51, "H7": -0.48}, "work_function_eV": {"clean": 5.02, "with_it": 4.71}, "d_band_centre_of_the_bonded_atoms_when_clean_eV": 0.0, "largest_move_of_a_slab_atom_Å": 0.09, "wavenumbers_cm-1": "128 163 211 241 317 341 357 449 489 498 533 600 627 871 937 1110 1541 1575 1627 2109 2150", "poses_and_their_eV_above_it_on_the_structures_mesh": [["Si to 3 W (×2); H to 1 W (×3)", 0.0], ["Si to 3 W; H to 1 W (×2)", 1.68], ["Si to 3 W; H to 1 W (×2)", 1.72]], "structure_Å": "Si1 0.00 0.00 1.96; H2 0.03 -0.03 3.45; H3 -0.20 -1.70 1.88; Si4 2.87 0.00 1.94; H5 2.96 -0.05 3.43; H6 2.53 -1.73 1.88; H7 4.40 0.93 1.87; W(s) 1.40 1.02 0.08; W(s) -0.43 -1.65 0.04; W(s) -1.36 1.00 0.06; W(s) 2.36 -1.66 0.05; W(s) 4.18 0.99 0.06"}, "run_times": ["a search for a fragment's poses with the learned potential PET-MAD (71 atoms): 105 s on 16 vCPUs (AMD EPYC).", "relaxations with a learned potential, and not DFT (71 atoms): 5 s on one shared H100.", "rev-vdW-DF2 relaxation of a slab, 4 runs (64 to 71 atoms): 78 to 418 s each on 16 vCPUs (AMD EPYC, Intel Xeon).", "rev-vdW-DF2 single point on a slab, with a search for lower electronic states, 3 runs (64 to 71 atoms): 122 to 394 s each on 16 vCPUs (AMD EPYC, Intel Xeon).", "r²SCAN+rVV10 single point on a slab, with a search for lower electronic states, 2 runs (64 to 71 atoms): 151 to 182 s each on 16 vCPUs (AMD EPYC, Intel Xeon).", "optB88-vdW single point on a slab, with a search for lower electronic states, 2 runs (64 to 71 atoms): 45 to 140 s each on 16 vCPUs (AMD EPYC, Intel Xeon).", "RPBE single point on a slab, with a search for lower electronic states, 2 runs (64 to 71 atoms): 29 to 39 s each on 16 vCPUs (AMD EPYC).", "rev-vdW-DF2 force constants of an adsorbate by finite differences in the DFT code, 2 runs (71 atoms): 450 to 489 s each on 16 vCPUs (AMD EPYC)."]}